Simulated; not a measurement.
{"material": "amorphous SiO₂/largely crystalline HfO₂ with an oxide layer of 75% Sn and 25% Li", "family": "dipole layers between amorphous silica and largely crystalline hafnia", "design": {"dopant": "Sn", "codopant": "Li", "share": 25}, "added_cations_1e14_per_cm2": {"Li": 1.81, "Sn": 5.44}, "method": "Learned potentials made this structure. NEP89 quenched the two films, and PET-MAD relaxed them, and then, with every mass set to 25 u, melted the middle of the stack at 5000 K, held it at 3200 K for 4.5 ps, cooled it to 1400 K in 9 ps and then to 100 K, and relaxed it. r²SCAN at 500 eV (PAW, Γ point, dipole correction) then relaxed it for up to 12 steps, towards 0.12 eV/Å. Atoms tagged 0 stayed where the potentials put them, and those tagged 2 moved as one body. The undoped stacks' and crystalline oxides' values were calculated beforehand in the DFT code, with the same PAW files. A threshold shift is the vacuum step of a blank, which is the same stack with a layer of HfO₂, less this stack's.", "check_against_measurements": "This method missed its check: for six elements, differences between mean shifts were 0.32 V off, where 0.25 was allowed and predicting no change gives 0.44. That supports a large change's direction, and not its size. The other quantities are unchecked. No measured shift was compared for Li. No measured shift was compared for Sn.", "limits": "There is no silicon channel, gate metal or fixed charge, and the layer was put at the interface by hand. The potentials have no explicit long-range electrostatics. PET-MAD's energies favour large dipoles more than r²SCAN's do, so it probably exaggerates differences between layers. The slab's free faces can set its gap. The melt's height is fixed by an assumed volume for each oxide, which the added thickness mostly repeats.", "note": "This is one small glass. Its step scatters from glass to glass by 0.6 to 1.2 V, depending on the layer, so only the mean of many is a prediction. A state's shares are as the DFT code divides it among the atoms, and another division would give other shares.", "zero_of_the_shifts": "The blank only adds HfO₂ to HfO₂, which should shift nothing, yet its vacuum step lies 0.26 ± 0.05 V from that of the stack with no layer, for an unknown cause. So the zero of these shifts is unsure by about that much, and those from the blank were mostly more negative than the measured ones.", "threshold_shift_of_all_cells_V": {"mean": -0.307, "standard_error": 0.076, "cells": 122, "mean_from_the_stack_with_no_layer": -0.059}, "r2SCAN": {"vacuum_step_hafnia_less_silica_eV": -0.714, "slab_gap_eV": 2.944, "highest_filled_state_shares": {"Si": 0.0, "O": 0.95, "Hf": 0.05, "Sn": 0.0, "Li": 0.0}, "lowest_empty_state_shares": {"Si": 0.03, "O": 0.58, "Hf": 0.03, "Sn": 0.35, "Li": 0.01}, "threshold_shift_V": -0.814, "largest_force_left_eV_per_angstrom": 0.086, "dopants": {"Li": {"effective_coordination_number": 3.54, "oxygen_bond_angstrom": 1.967, "share_of_its_oxygens_on_Si": 0.62, "share_of_its_oxygens_on_Hf": 0.12}, "Sn": {"effective_coordination_number": 4.89, "oxygen_bond_angstrom": 2.019, "share_of_its_oxygens_on_Si": 0.52, "share_of_its_oxygens_on_Hf": 0.35}}, "Si_O_Si_bridges": 41, "oxygens_on_one_Si": 14, "O_O_bonds": 0}, "structure_from_the_learned_potentials": {"cell_angstrom": [10.5, 10.5, 29.0], "elements": "Si O O O O O O O O O Si O Si O O Si Si Si O O O O Si O O O O O Si O O Si O O O Si Si O O O O O O O O Si O Si O O Si Si Si O Si Si Si Si O O Si O O Si O O O Si O O Si O O O Hf Hf Hf O O Hf Hf O O O O Hf O O O Hf O O Hf O O O Hf O O Hf Hf Hf O Hf O O O O Hf O Hf O O O Hf Hf O O O O Hf O Hf O Hf O O O O Hf O O O O O O O Hf O O O O Hf Hf O O O O O O O Sn O Sn Sn O O O O Sn Li Li Sn O Sn", "tags": "101111111000101100001001001001001111110001001000101111111000110011000111211211111111222211121212121221211221222221112122212122121222112111211222111111111111111111111", "positions_angstrom": [[8.667, 5.83, 11.007], [1.604, 3.578, 8.725], [8.976, 1.744, 9.66], [0.419, 2.849, 10.987], [7.394, 6.048, 11.982], [8.204, 9.81, 10.021], [3.642, 2.457, 19.836], [5.462, 4.232, 10.408], [4.708, 9.615, 10.916], [5.848, 6.997, 9.088], [1.526, 3.075, 7.192], [8.261, 9.441, 5.461], [9.298, 2.85, 10.781], [1.726, 1.472, 7.127], [9.967, 6.355, 11.807], [0.67, 5.166, 14.91], [8.939, 3.014, 6.107], [4.393, 4.19, 7.134], [9.164, 0.213, 7.584], [5.529, 4.785, 6.076], [4.787, 1.598, 10.259], [5.599, 0.946, 6.29], [9.341, 0.075, 5.966], [7.004, 0.08, 13.933], [7.541, 5.536, 7.645], [2.897, 3.779, 6.528], [1.695, 4.256, 15.749], [0.413, 10.182, 5.704], [8.28, 0.438, 8.904], [0.939, 4.868, 13.333], [4.138, 5.215, 8.367], [7.196, 8.347, 6.093], [1.491, 5.256, 10.722], [8.357, 8.441, 12.068], [2.501, 0.255, 9.923], [4.655, 2.958, 11.134], [1.584, 9.426, 9.598], [8.509, 2.7, 12.187], [1.435, 9.415, 7.944], [3.192, 10.084, 6.056], [8.231, 4.339, 5.404], [1.004, 0.709, 18.06], [5.116, 2.912, 7.83], [6.744, 0.899, 8.619], [8.496, 6.812, 9.729], [7.1, 5.345, 6.086], [7.702, 2.66, 7.131], [7.386, 6.855, 8.589], [2.448, 8.167, 10.107], [7.171, 6.848, 5.405], [1.66, 3.646, 10.353], [4.989, 5.672, 9.734], [5.342, 3.008, 14.319], [8.863, 4.362, 10.357], [4.158, 0.152, 9.824], [7.234, 7.481, 12.802], [9.25, 9.49, 11.228], [1.708, 10.411, 6.688], [7.702, 8.119, 7.623], [9.097, 1.572, 5.315], [3.273, 4.284, 16.116], [9.676, 0.138, 12.31], [4.488, 10.1, 8.285], [6.295, 1.896, 7.428], [0.156, 9.295, 10.394], [5.138, 2.706, 12.689], [5.653, 8.899, 6.111], [4.717, 10.113, 6.676], [10.487, 3.394, 6.618], [3.055, 3.274, 11.049], [0.976, 5.937, 12.124], [4.04, 6.322, 10.846], [4.709, 5.953, 23.684], [1.173, 6.023, 20.011], [5.179, 6.084, 18.012], [6.148, 9.456, 22.158], [10.283, 2.418, 18.44], [6.374, 2.378, 19.977], [8.433, 2.028, 15.31], [7.845, 0.67, 19.541], [2.506, 7.777, 19.54], [0.806, 9.463, 15.74], [5.549, 1.866, 15.507], [6.424, 5.953, 19.953], [2.267, 5.955, 23.633], [0.897, 2.455, 22.152], [9.96, 9.455, 23.684], [5.033, 0.706, 21.866], [3.954, 7.834, 18.023], [4.956, 2.314, 18.352], [9.068, 7.503, 17.585], [10.282, 7.705, 21.87], [5.086, 9.46, 18.361], [5.034, 7.704, 21.871], [3.362, 9.003, 13.627], [10.283, 4.206, 21.868], [10.218, 9.563, 17.525], [2.267, 2.456, 23.626], [3.992, 5.679, 16.441], [8.813, 4.204, 23.261], [6.15, 2.455, 22.163], [7.55, 4.159, 19.51], [9.96, 5.954, 23.684], [7.873, 7.681, 19.578], [5.872, 9.269, 16.123], [5.033, 4.204, 21.87], [2.309, 0.703, 21.671], [6.458, 0.764, 17.944], [0.898, 5.956, 22.158], [2.267, 9.459, 23.631], [3.561, 4.203, 23.259], [7.518, 2.458, 23.64], [7.561, 4.2, 21.677], [8.91, 2.488, 19.889], [2.438, 4.14, 19.52], [10.451, 6.098, 18.327], [7.561, 0.71, 21.677], [1.12, 2.405, 20.016], [7.56, 7.705, 21.676], [4.708, 9.454, 23.682], [3.561, 0.703, 23.256], [3.716, 9.455, 19.89], [6.147, 5.954, 22.16], [5.673, 7.919, 12.787], [3.562, 7.703, 23.26], [7.518, 9.458, 23.631], [6.437, 9.526, 19.991], [2.311, 4.206, 21.672], [1.239, 9.447, 20.07], [8.812, 7.704, 23.26], [9.961, 2.454, 23.681], [10.282, 0.704, 21.866], [3.944, 3.659, 14.789], [3.649, 5.728, 19.378], [4.708, 2.452, 23.685], [1.033, 7.803, 18.115], [3.378, 3.444, 17.535], [2.424, 0.593, 19.55], [7.518, 5.956, 23.633], [8.529, 9.598, 16.242], [8.95, 5.888, 19.63], [2.31, 7.704, 21.676], [0.898, 9.455, 22.156], [8.814, 0.704, 23.261], [3.881, 0.588, 18.0], [9.661, 4.926, 15.382], [9.072, 0.892, 17.888], [6.632, 3.993, 14.408], [7.752, 7.337, 14.32], [6.487, 7.805, 18.115], [1.009, 6.704, 15.31], [7.026, 0.503, 15.939], [0.811, 4.249, 18.212], [7.483, 7.826, 16.197], [1.758, 8.32, 14.514], [1.857, 7.223, 12.623], [5.974, 4.093, 18.132], [8.962, 9.387, 19.404], [8.674, 3.822, 17.725], [7.906, 4.197, 15.886], [5.311, 9.345, 14.123], [2.476, 6.431, 9.556], [3.826, 8.092, 11.786], [6.958, 5.887, 16.592], [8.481, 1.229, 13.425]]}, "structure_after_r2SCAN": {"cell_angstrom": [10.5, 10.5, 29.0], "elements": "Si O O O O O O O O O Si O Si O O Si Si Si O O O O Si O O O O O Si O O Si O O O Si Si O O O O O O O O Si O Si O O Si Si Si O Si Si Si Si O O Si O O Si O O O Si O O Si O O O Hf Hf Hf O O Hf Hf O O O O Hf O O O Hf O O Hf O O O Hf O O Hf Hf Hf O Hf O O O O Hf O Hf O O O Hf Hf O O O O Hf O Hf O Hf O O O O Hf O O O O O O O Hf O O O O Hf Hf O O O O O O O Sn O Sn Sn O O O O Sn Li Li Sn O Sn", "tags": "101111111000101100001001001001001111110001001000101111111000110011000111211211111111222211121212121221211221222221112122212122121222112111211222111111111111111111111", "positions_angstrom": [[8.695, 5.75, 10.867], [1.604, 3.578, 8.725], [9.034, 1.713, 9.61], [0.471, 2.822, 10.963], [7.355, 5.953, 11.739], [8.228, 9.781, 9.985], [3.691, 2.162, 19.478], [5.504, 4.187, 10.346], [4.713, 9.653, 10.916], [5.848, 6.997, 9.088], [1.526, 3.075, 7.192], [8.261, 9.441, 5.461], [9.364, 2.831, 10.7], [1.726, 1.472, 7.127], [9.93, 6.229, 11.768], [0.708, 4.915, 14.687], [8.939, 3.014, 6.107], [4.393, 4.19, 7.134], [9.164, 0.213, 7.584], [5.529, 4.785, 6.076], [4.722, 1.605, 10.093], [5.599, 0.946, 6.29], [9.341, 0.075, 5.966], [7.015, -0.003, 13.678], [7.541, 5.536, 7.645], [2.897, 3.779, 6.528], [1.683, 3.89, 15.439], [0.413, 10.182, 5.704], [8.28, 0.438, 8.904], [1.026, 4.728, 13.109], [4.138, 5.215, 8.367], [7.196, 8.347, 6.093], [1.5, 5.265, 10.588], [8.417, 8.336, 11.972], [2.472, 0.213, 9.938], [4.678, 2.91, 11.03], [1.61, 9.365, 9.577], [8.554, 2.692, 12.088], [1.435, 9.415, 7.944], [3.192, 10.084, 6.056], [8.231, 4.339, 5.404], [1.026, 0.44, 17.713], [5.116, 2.912, 7.83], [6.744, 0.899, 8.619], [8.576, 6.796, 9.64], [7.1, 5.345, 6.086], [7.702, 2.66, 7.131], [7.386, 6.855, 8.589], [2.542, 8.129, 10.024], [7.171, 6.848, 5.405], [1.697, 3.644, 10.334], [5.018, 5.638, 9.724], [5.385, 2.757, 14.12], [8.928, 4.309, 10.188], [4.124, 0.136, 9.8], [7.274, 7.353, 12.621], [9.294, 9.398, 11.15], [1.708, 10.411, 6.688], [7.702, 8.119, 7.623], [9.097, 1.572, 5.315], [3.258, 3.976, 15.803], [9.739, 0.065, 12.197], [4.488, 10.1, 8.285], [6.295, 1.896, 7.428], [0.19, 9.134, 10.341], [5.223, 2.463, 12.498], [5.653, 8.899, 6.111], [4.717, 10.113, 6.676], [10.487, 3.394, 6.618], [3.093, 3.301, 11.032], [0.966, 5.884, 11.996], [4.056, 6.252, 10.838], [4.736, 5.649, 23.317], [1.204, 5.718, 19.646], [5.195, 5.795, 17.655], [6.175, 9.152, 21.791], [10.315, 2.138, 18.094], [6.407, 2.095, 19.616], [8.497, 1.85, 15.123], [7.876, 0.386, 19.219], [2.521, 7.474, 19.177], [0.781, 9.216, 15.483], [5.61, 1.674, 15.366], [6.443, 5.653, 19.579], [2.295, 5.651, 23.266], [0.925, 2.152, 21.785], [9.987, 9.151, 23.317], [5.06, 0.402, 21.499], [3.965, 7.542, 17.656], [4.996, 2.021, 17.978], [9.076, 7.212, 17.265], [10.309, 7.402, 21.503], [5.097, 9.169, 18.028], [5.062, 7.4, 21.504], [3.443, 8.787, 13.56], [10.311, 3.902, 21.501], [10.241, 9.292, 17.261], [2.295, 2.152, 23.259], [3.97, 5.377, 16.108], [8.841, 3.9, 22.894], [6.178, 2.151, 21.796], [7.579, 3.868, 19.171], [9.987, 5.651, 23.317], [7.895, 7.381, 19.234], [5.924, 9.038, 15.819], [5.061, 3.9, 21.503], [2.336, 0.399, 21.304], [6.486, 0.464, 17.648], [0.926, 5.652, 21.791], [2.295, 9.155, 23.264], [3.588, 3.899, 22.891], [7.546, 2.154, 23.273], [7.589, 3.897, 21.31], [8.948, 2.203, 19.551], [2.476, 3.836, 19.169], [10.466, 5.792, 17.977], [7.588, 0.406, 21.31], [1.159, 2.111, 19.653], [7.588, 7.401, 21.309], [4.736, 9.15, 23.315], [3.589, 0.399, 22.889], [3.729, 9.156, 19.536], [6.175, 5.65, 21.793], [5.746, 7.849, 12.625], [3.59, 7.4, 22.892], [7.545, 9.154, 23.264], [6.457, 9.227, 19.647], [2.338, 3.903, 21.305], [1.25, 9.163, 19.687], [8.84, 7.4, 22.893], [9.989, 2.15, 23.314], [10.309, 0.4, 21.499], [3.942, 3.35, 14.489], [3.681, 5.428, 19.026], [4.736, 2.148, 23.318], [1.037, 7.507, 17.788], [3.392, 3.137, 17.205], [2.458, 0.31, 19.188], [7.546, 5.652, 23.266], [8.567, 9.33, 15.942], [8.978, 5.599, 19.301], [2.338, 7.401, 21.309], [0.926, 9.151, 21.789], [8.841, 0.401, 22.894], [3.902, 0.295, 17.648], [9.676, 4.716, 15.094], [9.08, 0.617, 17.558], [6.661, 3.75, 14.158], [7.83, 7.042, 14.088], [6.49, 7.53, 17.785], [1.125, 6.402, 15.191], [7.109, 0.262, 15.702], [0.85, 3.956, 17.863], [7.503, 7.584, 15.922], [1.818, 8.056, 14.381], [1.779, 7.196, 12.489], [6.027, 3.791, 17.744], [8.976, 9.096, 19.082], [8.738, 3.598, 17.423], [7.925, 3.977, 15.625], [5.339, 9.242, 13.94], [2.534, 6.392, 9.434], [3.896, 8.05, 11.692], [6.951, 5.641, 16.278], [8.503, 1.155, 13.235]]}, "run_times": ["melt and quench of 2 cells with the learned potential PET-MAD, 64 runs (165 atoms): 2,043 to 7,352 s each on 4 vCPUs (AMD EPYC, Intel Xeon).", "r²SCAN relaxation, 126 runs (165 atoms): 115 to 735 s each on 16 vCPUs (AMD EPYC, Intel Xeon).", "HSE06 single point, 3 runs (165 atoms): 440 to 572 s each on 16 vCPUs (AMD EPYC)."]}